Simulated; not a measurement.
{"formula": "W2Ir5Pd", "space_group": "Amm2", "property": "Mössbauer parameters", "of": {"nucleus": "193Ir"}, "method": {"name": "r²SCAN", "program": "dft", "known_error": "These runs use's own PAW data, which differ from the ground state's."}, "notes": ["Spin–orbit coupling is left out, which can move the gradients at and beside W and Ir. In our tests it moved some heavy elements' by next to nothing, and Bi's in Bi₂Se₃ by over half."], "structure": {"cell": {"a": 4.403, "b": 5.528, "c": 9.535}, "sites": [["W", "2a", 0, 0, 0], ["W", "2b", 0.5, 0, 0.3291], ["Ir", "2a", 0, 0, 0.5005], ["Ir", "4d", 0, 0.2483, 0.2499], ["Ir", "4e", 0.5, 0.2467, 0.5793], ["Pd", "2b", 0.5, 0, 0.8328]], "relaxed_in": "r²SCAN", "starting_structure": "a calculated one from the Open Quantum Materials Database"}, "values": {"sites": {"Ir1": {"isomer_shift_mm_per_s": 0.51, "quadrupole_splitting_mm_per_s": -0.69, "Vzz_1e21_V_per_m2": -4.42, "asymmetry": 0.19, "Vzz_axis": "along a"}, "Ir2": {"isomer_shift_mm_per_s": 0.4, "quadrupole_splitting_mm_per_s": 0.43, "Vzz_1e21_V_per_m2": 2.69, "asymmetry": 0.41, "Vzz_axis": "at 74° to its shortest bond (to W)"}, "Ir3": {"isomer_shift_mm_per_s": 0.41, "quadrupole_splitting_mm_per_s": 1.01, "Vzz_1e21_V_per_m2": 6.04, "asymmetry": 0.72, "Vzz_axis": "at 82° to its shortest bond (to Ir)"}}, "mean_isomer_shift_mm_per_s": 0.43}, "ground_state": {"method": "r²SCAN", "program": "dft", "energy_above_hull_meV_per_atom": 72, "magnetic_order": "none"}, "notes_on_the_results": {"notes": ["The parameters are for atoms at rest. Velocities are for the γ ray of 73 keV. The splitting has the sign of eQVzz, for the ground level's tabulated quadrupole moment Q of +751 mb (Stone, IAEA, INDC(NDS)-0833, 2021). A site's number counts its element's sites in the structure's order.", "By Löwdin's projections in the DFT code, Ir1's d orbitals hold 7.85 electrons, and dxy + dx²−y² − (dxz + dyz)/2 − dz² is +0.04, with z along the axis of Vzz; Ir2's d orbitals hold 7.90 electrons, and dxy + dx²−y² − (dxz + dyz)/2 − dz² is +0.01, with z along the axis of Vzz; Ir3's d orbitals hold 7.89 electrons, and dxy + dx²−y² − (dxz + dyz)/2 − dz² is −0.09, with z along the axis of Vzz. These counts move charge from anions to cations, so they compare only between sites with like neighbours, and to about 0.03 electron. A positive imbalance makes Vzz more positive, but uneven p orbitals, which aren't counted, often outweigh it.", "The isomer shift is against Ir metal, from the density at the nucleus by a straight line that is fitted to the measured shifts of 7 sites. So few sites make the known error itself unsure, and five of them are complex ions, which we calculated in salts of our own choice."]}, "run_times": {"this_property": ["r²SCAN single point with electric field gradients (8 atoms, 3,744 k-points): 2.6 min on 4 vCPUs (Intel Xeon).", "r²SCAN single point with electric field gradients on a coarser k-mesh as a check (8 atoms, 1,728 k-points): 2.3 min on 4 vCPUs (Intel Xeon).", "r²SCAN single point (8 atoms, 756 k-points): 54 s on 4 vCPUs (AMD EPYC).", "Together these used 23 vCPU-minutes."]}}